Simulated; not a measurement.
{"formula": "Sc3RuZn8", "space_group": "R3m", "property": "plasma frequency and Fermi velocity", "method": {"name": "r²SCAN", "program": "The DFT code and BoltzTraP2 26.3.1", "known_error": "In our tests on 28 metals, its plasma frequencies missed the measured ones by 13% in the median and were mostly too high, most of all in the magnets Fe and FeSn, at 1.7 and 2.6 times the measured."}, "notes": ["BoltzTraP2 interpolated the bands from 132 irreducible k-points. The sums over the Fermi surface are at 300 K, without spin–orbit coupling. The plasma frequency is Drude's, unscreened. All electrons are taken to have one mean free path λ, which isn't calculated. Correlations that make electrons heavier are left out."], "structure": {"cell": {"a": 5.059, "c": 25.149}, "sites": [["Sc", "3a", 0, 0, 0], ["Sc", "3a", 0, 0, 0.1261], ["Sc", "3a", 0, 0, 0.516], ["Ru", "3a", 0, 0, 0.6248], ["Zn", "3a", 0, 0, 0.3163], ["Zn", "3a", 0, 0, 0.8172], ["Zn", "9b", 0.167, 0.833, 0.9024], ["Zn", "9b", 0.1687, 0.8313, 0.3974]], "relaxed_in": "r²SCAN", "starting_structure": "a calculated one from the Alexandria database"}, "values": {"plasma_frequency_eV": 2.51, "rms_fermi_velocity_1e5_m_per_s": 2.86, "resistivity_times_mean_free_path_1e-16_ohm_m2": 23.9, "lowest_plasma_frequency_eV": 2.02, "highest_plasma_frequency_eV": 2.72, "resistivity_times_mean_free_path_along_best_axis_1e-16_ohm_m2": 20.5, "resistivity_times_mean_free_path_along_worst_axis_1e-16_ohm_m2": 35.5}, "ground_state": {"method": "r²SCAN", "program": "dft", "energy_above_hull_meV_per_atom": 28, "magnetic_order": "none"}, "notes_on_the_results": {"notes": ["The plasma frequency is 2.72 eV in the ab plane and 2.02 along c, with a root mean square of 2.51. On their own k-mesh, these sums have 0.46 states per eV and atom at the Fermi level.", "The resistivity times λ is 20.5 × 10⁻¹⁶ Ω m² in the ab plane and 35.5 along c, with a harmonic mean of 23.9."]}, "run_times": {"this_property": ["r²SCAN single point with band energies (12 atoms, 256 k-points, bands at 58 k-points): 38 s on 4 vCPUs (AMD EPYC).", "r²SCAN single point with band energies, 2 runs (12 atoms, 256 k-points): 16 s (bands at 132 k-points) and 27 s (bands at 320 k-points) on 16 vCPUs (AMD EPYC).", "BoltzTraP2, band interpolation and Boltzmann transport, 2 runs (12 atoms, 6 bands): 4 s (58 irreducible k-points) and 4 s (132 irreducible k-points) on 4 vCPUs (AMD EPYC).", "Together these used 15 vCPU-minutes."]}}